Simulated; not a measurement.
{"series": "Ions by the loss of GeH3 from M(GeH3)Cl2, in the gas", "what_changes": "the central atom, M", "about": "These values are gathered from the members' own records, and the series may have further members that aren't given here. A pair of members is compared in the methods that have both. The methods disagree on it if two put it in opposite orders, each by more than any stated margin, and it's otherwise too close to tell if one is within that margin. Signs are counted likewise. A percentage is null where the mean size is within the margin. Agreement between methods doesn't show that they're right.", "quantities": [{"quantity": "the threshold at 0 K of dissociative attachment, with the electron on what is lost, in eV", "methods_and_checks": ["A threshold is the least energy that an electron has to bring for the parts at rest, with no barrier or resonance calculated, and a negative one means that the step gives out energy. Single points in PySCF, in a triple-zeta basis with diffuse functions (quadruple zeta for CCSD(T)), on ωB97X-D3(BJ) structures, with a shared spin–orbit shift and, unless the value is vertical, zero-point energy. A member may never have been made. Each ion has the lowest form that any start reached. Other isomers weren't searched for, and may lie lower. Thresholds of attachment aren't checked against measurements."], "members": [{"member": "e⁻ + B(GeH3)Cl2 → BCl2 + GeH3⁻", "ωB97M-V": 1.86, "PBE0-D3(BJ)": 1.8, "r²SCAN-D4": 1.63, "B2GP-PLYP-D3(BJ)": 1.94, "CCSD(T)": 1.87}, {"member": "e⁻ + Al(GeH3)Cl2 → AlCl2 + GeH3⁻", "ωB97M-V": 1.34, "PBE0-D3(BJ)": 1.3, "r²SCAN-D4": 1.2, "B2GP-PLYP-D3(BJ)": 1.44, "CCSD(T)": 1.38}, {"member": "e⁻ + Ga(GeH3)Cl2 → GaCl2 + GeH3⁻", "ωB97M-V": 1.16, "PBE0-D3(BJ)": 1.21, "r²SCAN-D4": 1.13, "B2GP-PLYP-D3(BJ)": 1.37, "CCSD(T)": 1.27}], "agreement": {"margin": 0.05, "all methods": {"on_each_member's_sign": {"agree": 3, "disagree": 0}, "on_each_pair's_order": {"agree": 3, "disagree": 0}}, "PBE0-D3(BJ) against ωB97M-V": {"on_each_member's_sign": {"agree": 3, "disagree": 0}, "on_each_pair's_order": {"agree": 3, "disagree": 0}, "mean_difference": -0.0167, "mean_absolute_difference_as_percent_of_the_mean_size": 3.4, "mean_absolute_difference_in_changes_between_members_as_percent_of_their_mean_size": 15.7}, "r²SCAN-D4 against ωB97M-V": {"on_each_member's_sign": {"agree": 3, "disagree": 0}, "on_each_pair's_order": {"agree": 3, "disagree": 0}, "mean_difference": -0.133, "mean_absolute_difference_as_percent_of_the_mean_size": 9.2, "mean_absolute_difference_in_changes_between_members_as_percent_of_their_mean_size": 28.6}, "B2GP-PLYP-D3(BJ) against ωB97M-V": {"on_each_member's_sign": {"agree": 3, "disagree": 0}, "on_each_pair's_order": {"agree": 3, "disagree": 0}, "mean_difference": 0.13, "mean_absolute_difference_as_percent_of_the_mean_size": 8.9, "mean_absolute_difference_in_changes_between_members_as_percent_of_their_mean_size": 18.6}, "CCSD(T) against ωB97M-V": {"on_each_member's_sign": {"agree": 3, "disagree": 0}, "on_each_pair's_order": {"agree": 3, "disagree": 0}, "mean_difference": 0.0533, "mean_absolute_difference_as_percent_of_the_mean_size": 3.7, "mean_absolute_difference_in_changes_between_members_as_percent_of_their_mean_size": 14.3}}}, {"quantity": "the threshold at 0 K of dissociative ionisation, in eV", "methods_and_checks": ["A threshold is the least energy that an electron has to bring for the parts at rest, with no barrier or resonance calculated, and a negative one means that the step gives out energy. Single points in PySCF, in a triple-zeta basis with diffuse functions (quadruple zeta for CCSD(T)), on ωB97X-D3(BJ) structures, with a shared spin–orbit shift and, unless the value is vertical, zero-point energy. A member may never have been made. Each ion has the lowest form that any start reached. Other isomers weren't searched for, and may lie lower. The check that follows covers only the members that are marked as within it. On 16 measured thresholds of dissociative ionisation (of halomethanes, three hydrides and three carbonyls), ωB97M-V is off by a mean of 0.25 eV (2.1%), which passes the limit of 3% that was set beforehand, as do its trends."], "members": [{"member": "e⁻ + B(GeH3)Cl2 → BCl2⁺ + GeH3 + 2 e⁻", "ωB97M-V": 10.7, "PBE0-D3(BJ)": 10.81, "r²SCAN-D4": 10.69, "B2GP-PLYP-D3(BJ)": 10.77, "CCSD(T)": 10.83}, {"member": "e⁻ + Al(GeH3)Cl2 → AlCl2⁺ + GeH3 + 2 e⁻", "ωB97M-V": 10.7, "PBE0-D3(BJ)": 10.81, "r²SCAN-D4": 10.73, "B2GP-PLYP-D3(BJ)": 10.78, "CCSD(T)": 10.81}, {"member": "e⁻ + Ga(GeH3)Cl2 → GaCl2⁺ + GeH3 + 2 e⁻", "ωB97M-V": 10.91, "PBE0-D3(BJ)": 10.96, "r²SCAN-D4": 10.98, "B2GP-PLYP-D3(BJ)": 11.0, "CCSD(T)": 11.0}], "agreement": {"margin": 0.05, "all methods": {"on_each_member's_sign": {"agree": 3, "disagree": 0}, "on_each_pair's_order": {"agree": 2, "disagree": 0, "too_close_to_tell": 1}}, "PBE0-D3(BJ) against ωB97M-V": {"on_each_member's_sign": {"agree": 3, "disagree": 0}, "on_each_pair's_order": {"agree": 2, "disagree": 0, "too_close_to_tell": 1}, "mean_difference": 0.09, "mean_absolute_difference_as_percent_of_the_mean_size": 0.8, "mean_absolute_difference_in_changes_between_members_as_percent_of_their_mean_size": 28.6}, "r²SCAN-D4 against ωB97M-V": {"on_each_member's_sign": {"agree": 3, "disagree": 0}, "on_each_pair's_order": {"agree": 2, "disagree": 0, "too_close_to_tell": 1}, "mean_difference": 0.03, "mean_absolute_difference_as_percent_of_the_mean_size": 0.3, "mean_absolute_difference_in_changes_between_members_as_percent_of_their_mean_size": 38.1}, "B2GP-PLYP-D3(BJ) against ωB97M-V": {"on_each_member's_sign": {"agree": 3, "disagree": 0}, "on_each_pair's_order": {"agree": 2, "disagree": 0, "too_close_to_tell": 1}, "mean_difference": 0.08, "mean_absolute_difference_as_percent_of_the_mean_size": 0.7, "mean_absolute_difference_in_changes_between_members_as_percent_of_their_mean_size": 9.5}, "CCSD(T) against ωB97M-V": {"on_each_member's_sign": {"agree": 3, "disagree": 0}, "on_each_pair's_order": {"agree": 2, "disagree": 0, "too_close_to_tell": 1}, "mean_difference": 0.11, "mean_absolute_difference_as_percent_of_the_mean_size": 1.0, "mean_absolute_difference_in_changes_between_members_as_percent_of_their_mean_size": 19.0}}}, {"quantity": "the threshold at 0 K of dissociative attachment, with the electron on what remains, in eV", "methods_and_checks": ["A threshold is the least energy that an electron has to bring for the parts at rest, with no barrier or resonance calculated, and a negative one means that the step gives out energy. Single points in PySCF, in a triple-zeta basis with diffuse functions (quadruple zeta for CCSD(T)), on ωB97X-D3(BJ) structures, with a shared spin–orbit shift and, unless the value is vertical, zero-point energy. A member may never have been made. Each ion has the lowest form that any start reached. Other isomers weren't searched for, and may lie lower. Thresholds of attachment aren't checked against measurements."], "members": [{"member": "e⁻ + B(GeH3)Cl2 → BCl2⁻ + GeH3", "ωB97M-V": 2.06, "PBE0-D3(BJ)": 2.21, "r²SCAN-D4": 2.12, "B2GP-PLYP-D3(BJ)": 2.24, "CCSD(T)": 2.05}, {"member": "e⁻ + Al(GeH3)Cl2 → AlCl2⁻ + GeH3", "ωB97M-V": 0.54, "PBE0-D3(BJ)": 0.65, "r²SCAN-D4": 0.69, "B2GP-PLYP-D3(BJ)": 0.72, "CCSD(T)": 0.64}, {"member": "e⁻ + Ga(GeH3)Cl2 → GaCl2⁻ + GeH3", "ωB97M-V": -0.32, "PBE0-D3(BJ)": -0.19, "r²SCAN-D4": -0.24, "B2GP-PLYP-D3(BJ)": -0.13, "CCSD(T)": -0.21}], "agreement": {"margin": 0.05, "all methods": {"on_each_member's_sign": {"agree": 3, "disagree": 0}, "on_each_pair's_order": {"agree": 3, "disagree": 0}}, "PBE0-D3(BJ) against ωB97M-V": {"on_each_member's_sign": {"agree": 3, "disagree": 0}, "on_each_pair's_order": {"agree": 3, "disagree": 0}, "mean_difference": 0.13, "mean_absolute_difference_as_percent_of_the_mean_size": 13.4, "mean_absolute_difference_in_changes_between_members_as_percent_of_their_mean_size": 1.7}, "r²SCAN-D4 against ωB97M-V": {"on_each_member's_sign": {"agree": 3, "disagree": 0}, "on_each_pair's_order": {"agree": 3, "disagree": 0}, "mean_difference": 0.0967, "mean_absolute_difference_as_percent_of_the_mean_size": 9.9, "mean_absolute_difference_in_changes_between_members_as_percent_of_their_mean_size": 3.8}, "B2GP-PLYP-D3(BJ) against ωB97M-V": {"on_each_member's_sign": {"agree": 3, "disagree": 0}, "on_each_pair's_order": {"agree": 3, "disagree": 0}, "mean_difference": 0.183, "mean_absolute_difference_as_percent_of_the_mean_size": 18.8, "mean_absolute_difference_in_changes_between_members_as_percent_of_their_mean_size": 0.4}, "CCSD(T) against ωB97M-V": {"on_each_member's_sign": {"agree": 3, "disagree": 0}, "on_each_pair's_order": {"agree": 3, "disagree": 0}, "mean_difference": 0.0667, "mean_absolute_difference_as_percent_of_the_mean_size": 7.5, "mean_absolute_difference_in_changes_between_members_as_percent_of_their_mean_size": 5.0}}}]}